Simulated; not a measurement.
{"formula": "SnB2O3F2", "space_group": "P31m", "property": "point defect", "of": {"defect": "interstitial H"}, "method": {"name": "r²SCAN+rVV10 supercell at one k-point, searched from several starting structures in PBEsol, corrected for its size, and set against HSE06's band edges", "program": "VASP 6.6.1, with our DFT code for the band edges and the permittivity, and pydefect 0.10.1 for the correction", "known_error": "Hydrogen's levels were 0.07 eV from measured ones on average in eight semiconductors, though in wide gaps it came out deep where a shallow state is also seen; formation energies were 0.5 eV off for Schottky and Frenkel pairs, nearly all in halides, and a like calculation of neutral oxygen vacancies was 0.8 eV off."}, "notes": ["Charges from +1 to −3 were calculated, in a supercell of 96 atoms whose images lie 10.1 Å apart. There, at one mean-value k-point, away from Γ, VASP relaxed 19 defect structures with PBEsol, and then, with r²SCAN+rVV10, the best at each charge that the defect held. A relaxation stops, often at its first step in the second functional, once it is predicted to gain under 4 meV more in the first or 8 meV in the second, and that gain is counted. One that runs out of steps may have up to 50 meV left. The size correction (after Kumagai and Oba) uses a static permittivity of 8.9 to 12.7 by axis.", "A charge more negative than −1 would be unusual for this defect, and isn't counted. Its last electrons may be trapped on the host's atoms beside it. Whether a charge more negative than −1 is stable isn't known, since that turns on an energy that this method can't give.", "Only its likeliest places were calculated, so a lower one may have been missed. Only the nearest neighbours are listed, so longer bonds may be left out. HSE06 often makes so wide a gap too narrow, by a few tenths of an eV or, in the widest, by over 2 eV, so levels may lie further from one edge or both than is given, and one just inside the true gap may be missed. The edges' error also passes into the formation energies of charged states, and of those with a shallow or localised carrier.", "The remaining notes are on the crystal's structure and ground state.", "The gap in r²SCAN+rVV10 is typically 20 to 30% too narrow, by our tests."], "caution": "Some of these results are doubtful; see the notes after them.", "values": {"host_band_gap_eV": 5.8, "stable_charges": [1, -1], "further_charges_may_be_stable": true, "transition_levels": [{"charges": "+1/-1", "above_valence_band_eV": 3.32, "below_conduction_band_eV": 2.49}], "formation_energy_with_fermi_level_at_valence_band_top_eV": {"+1": -0.66, "0": 3.33, "-1": 5.97}, "formation_energy_with_fermi_level_in_mid_gap_eV": 2.24, "growth_for_these_energies": {"favours_the_defect": "most", "chemical_potentials_from_elements_at_0_K_eV": {"H": -0.71}, "in_equilibrium_with": ["H₂ gas at 1000 K and 1 bar"]}}, "structure": {"cell": {"a": 4.497, "c": 4.67}, "sites": [["Sn", "1a", 0, 0, 0], ["B", "2b", "1/3", "2/3", 0.4104], ["O", "3c", 0.3924, 0, 0.3059], ["F", "2b", "1/3", "2/3", 0.7148]], "relaxed_in": "r²SCAN+rVV10", "starting_structure": "a calculated one from the Open Quantum Materials Database"}, "ground_state": {"method": "r²SCAN+rVV10", "program": "our DFT code", "energy_above_hull_meV_per_atom": 0, "magnetic_order": "none"}, "notes_on_the_results": {"notes": ["Aligned by the mean electrostatic potential, HSE06's valence-band top lies 0.50 eV below r²SCAN+rVV10's, and its conduction-band bottom 0.32 eV above r²SCAN+rVV10's, whose gap is 4.99 eV with the supercell's settings. These values leave out spin–orbit coupling, which narrows the ground state's gap by 0.05 eV. Unless it is said below, a deep level stays put while those edges move, so its depth changes by that edge's shift.", "The level (+1/−1) takes more than one electron at once (negative U), and there the charge 0 lies 0.68 eV higher.", "At a charge of +1, it has 1 O at 0.99 Å. At a charge of −1, it has 2 Sn at 1.82 to 2.00 Å, 1 O at 2.10 Å and 2 F at 2.11 Å. At a charge of −3, it has 2 Sn at 1.93 to 2.01 Å, 1 F at 1.94 Å, 2 O at 2.27 to 2.34 Å and 1 B at 2.28 Å, and 3 Sn atoms have moved 0.7 to 0.8 Å towards it.", "The following capture's numbers are only for information, and aren't settled, since the energy of one of its two charges isn't. At a charge of −3 the defect can capture a hole from the valence-band top, which frees 4.93 eV. The atoms then move, by 15.2 amu^½ Å in mass-weighted distance, and give 1.31 eV to phonons, so the emission peaks at 3.62 eV. Of that relaxation, 0.29 eV is the correction for the cell's size, mostly for the ions' polarisation beyond it. The motion and its forces are only those within the cell. By the forces that set off that motion, the phonons' mean energy is 39 meV, and so the Huang–Rhys factor is 33. That makes the band 0.53 eV wide at half its height in the cold, and 0.67 eV at 300 K. The two states' parabolas cross 2.5 eV up, which is the classical barrier to capture without light. Any error in HSE06's gap passes into these energies. This capture is at the level (−2/−3), 4.93 eV above the valence-band top and 0.87 eV below the conduction-band bottom. That isn't among the levels above, since the state at a charge of −2 misses being stable by 0.19 eV where it comes nearest. In that state, with one unpaired electron and 69% of the atoms' spin on two Sn, it has 2 Sn at 1.82 to 1.90 Å, 2 F at 2.11 to 2.19 Å and 1 O at 2.14 Å.", "These numbers aren't settled, and are only for information. With the Fermi level at the valence-band top, the formation energy came out at 11.29 eV at a charge of −2 and 16.23 eV at −3. Counted from the valence-band top, the runs put the level (−1/−3) at 5.13 eV.", "H₂ is taken as no richer than at 1000 K and 1 bar, and all else is at 0 K. Steam and hydrogen's other gaseous compounds are counted only as solids at 0 K, so in a crystal that hydrogen reduces easily the true formation energy is higher. With the Fermi level less than 0.66 eV above the valence-band top its energy is below zero, so it would form until it had pushed the Fermi level back."]}, "run_times": {"this_property": ["Our DFT code, r²SCAN single point (8 atoms, 5×5×5 k-mesh): 3 s on 4 vCPUs (Intel Xeon 6975P-C).", "Our DFT code, r²SCAN single point (8 atoms, 648 k-points): 11 s on 4 vCPUs (Intel Xeon).", "Our DFT code, r²SCAN single point with band energies, 3 runs (8 atoms): from 6 s (5×5×5 k-mesh, bands at 24 k-points) to 11 s (5×5×5 k-mesh, bands at 108 k-points) on 4 vCPUs (Intel Xeon), summing to 24 s.", "Our DFT code, HSE06 single point with band energies (8 atoms, 81 k-points, bands at 3 k-points): 16 s on 16 vCPUs (Intel Xeon).", "Our DFT code, r²SCAN DFPT Γ-point phonons, permittivity and Born charges with their ground state (8 atoms, 5×5×5 k-mesh, further k-points of its own for the field's response): 33 s on 4 vCPUs (Intel Xeon).", "pydefect, finite-size charge corrections, 23 runs: 2 to 3 s each on 4 vCPUs, summing to 57 s.", "Its runs, timed or not, include those on the perfect crystal, and any on an element, but not those behind its hull of competing phases."]}}